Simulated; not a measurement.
{"material": "amorphous Si₅₄Al₂₈Zr₁₈ oxide", "family": "silicate glasses and oxynitrides", "design": {"base": "Si", "second": "Al", "second_percent": 28, "third": "Zr", "third_percent": 18, "fourth": null, "fourth_percent": 0, "nitrogen": 0}, "nominal_atomic_percent": {"Al": 9.79, "O": 65.03, "Si": 18.88, "Zr": 6.29}, "method": "The learned potential PET-MAD-S 1.6 cooled 6 melts of about 101 atoms (starting temperature 3800 to 4200 K) at 83 to 93 K/ps, with its pressure corrected to DFT's, to 45% of their starting temperature, and then to 300 K in a few ps. r²SCAN+rVV10 then relaxed each glass's atoms and volume at 0 K. Springs kept the hot anions from pairing. So fast a quench leaves more disorder than a real glass has, and the composition may really crystallise or unmix. VASP then calculated the cells in r²SCAN+rVV10 at one k-point, without spin. A cell counts as relaxed if no force is over 0.15 eV/Å. A learned potential proposes how the ions follow a strain or a field, and directions in which it slides are pinned. That can leave one cell's modulus a fifth too high. The moduli are Voigt's averages, an upper bound. Neighbours are counted within 1.32 times the cation's usual distance to its three nearest anions, and their means are over the cations. The mean bond length averages each kind of bond's median. The formation energy is from the elements' crystals and molecules, whose runs had their own cutoff and k-meshes, with no correction. The electrons' responses are plain r²SCAN's. The spectrum is of independent electrons on a finer mesh, with the empty bands raised by HSE06's shift. Tauc's line is fitted where α is 30,000 to 200,000 per cm, and no gap is given where it ends well below the cells' lowest transitions. The index is at 633 nm, from ε∞ in a finite field, with that spectrum's dispersion.", "check_against_measurements": {"summary": "Against measurements on dense films and bulk glasses of oxides and oxynitrides, this method's mean error, and its root-mean-square error in a change, were: density 1% low and 5% (45 cases); Young's modulus 18% low and 21% (29 cases); index 1% high and 3% (34 cases); dielectric constant κ 3% low and 37% (76 cases); Tauc gap 13% low and 23% (31 cases, and 1 with no value). Over amorphous materials of all sorts, they were 1% high and 2% for 50 bond lengths, and 1% high and 13% for 53 coordination numbers. No formation energy or thermal conductivity was compared.", "properties": {"density": {"bar": "met", "least_change_taken_as_resolved": "12%"}, "Young's modulus": {"bar": "missed, with an error in a change of 21% (23% among films), against a bar of 11% and 64% for predicting no change", "least_change_taken_as_resolved": "26%"}, "refractive index": {"bar": "missed, with an error in a change of 4.1% among films, against a bar of 3.5% and 19% for predicting no change", "least_change_taken_as_resolved": "7%"}, "dielectric constant κ": {"bar": "missed, with an error in a change of 37% (45% among films), against a bar of 15% and 90% for predicting no change", "least_change_taken_as_resolved": "45%"}, "Tauc gap": {"bar": "missed, with an error in a change of 23%, against a bar of 9% and 39% for predicting no change", "least_change_taken_as_resolved": "26%"}, "mean bond length": {"bar": "missed, with an error in a change of 2.7% among films, against a bar of 2% and 22% for predicting no change", "least_change_taken_as_resolved": "4%"}, "mean coordination number": {"bar": "missed, with an error in a change of 13% (15% among films), against a bar of 10% and 69% for predicting no change", "least_change_taken_as_resolved": "17%"}}}, "density_g_per_cm3": {"mean": 2.909, "standard_error": 0.043, "cells": 6}, "youngs_modulus_gpa": {"mean": 75.472, "standard_error": 4.764, "cells": 6}, "refractive_index": {"mean": 1.627, "standard_error": 0.012, "cells": 4}, "static_dielectric_constant": {"mean": 6.708, "standard_error": 0.292, "cells": 4}, "tauc_gap_ev": {"mean": 5.742, "standard_error": 0.024, "cells": 4}, "mean_coordination": {"mean": 4.387, "standard_error": 0.046, "cells": 6}, "mean_bond_length_angstrom": {"mean": 1.775, "standard_error": 0.011, "cells": 6}, "formation_energy_ev_per_atom": {"mean": -3.121, "standard_error": 0.005, "cells": 6}, "reuss_lower_bound_on_youngs_modulus_gpa": 69.161, "neighbours": {"Al": {"O": {"number": 4.267, "median_distance_angstrom": 1.78}}, "O": {"Al": {"number": 0.65, "median_distance_angstrom": 1.78}, "Si": {"number": 1.16, "median_distance_angstrom": 1.622}, "Zr": {"number": 0.551, "median_distance_angstrom": 2.091}}, "Si": {"O": {"number": 4.009, "median_distance_angstrom": 1.622}}, "Zr": {"O": {"number": 5.711, "median_distance_angstrom": 2.091}}}, "spectrum": {"note": "Near and below the gap it includes the defect states that so fast a quench leaves.", "photon_energy_ev": [4.7, 5.2, 5.7, 6.2, 6.7, 7.2, 7.7, 8.2, 8.7], "epsilon_2": [0.0, 0.0, 0.008, 0.121, 0.457, 0.791, 1.132, 1.342, 1.572]}, "notes_on_the_results": {"remarks": ["HSE06's highest filled and lowest empty levels at Γ, which may be a defect's, lie 5.66, 5.73, 5.43, 5.73 eV apart in the cells. It puts the six levels on each side of the gap 1.24 eV further apart, on average, than r²SCAN does.", "Tauc's line is fitted to the cells' mean r²SCAN spectrum of independent electrons, raised by that much, where α is 30,000 to 200,000 cm⁻¹. α first reaches 10,000 cm⁻¹ at 6.10 eV and 100,000 cm⁻¹ at 6.80 eV.", "The cells' own indices are 1.658, 1.603, 1.627, 1.618, and those cells' mean density is 2.940 g/cm³."]}, "run_times": ["melt and quench on the learned potential PET-MAD-S 1.6 (with VASP's single points, to correct its pressure), 6 runs (100 to 103 atoms): 2,897 to 7,763 s each on 4 vCPUs (AMD EPYC, Intel Xeon).", "r²SCAN+rVV10 relaxation in VASP, 6 runs (100 to 103 atoms): 280 to 912 s each on 16 vCPUs (AMD EPYC, Intel Xeon).", "r²SCAN response to a field in VASP, 4 runs (100 to 103 atoms): 1,204 to 1,927 s each on 16 vCPUs (AMD EPYC).", "r²SCAN response to a field in VASP (again, by damped steps, as the Born charges had missed their sum rule), 2 runs (100 atoms): 2,067 to 3,149 s each on 16 vCPUs (AMD EPYC).", "r²SCAN+rVV10 force constants in VASP, 4 runs (100 to 103 atoms): 554 to 741 s each on 16 vCPUs (AMD EPYC, Intel Xeon).", "r²SCAN+rVV10 elastic constants in VASP, 6 runs (100 to 103 atoms): 725 to 1,256 s each on 16 vCPUs (AMD EPYC, Intel Xeon).", "HSE06 levels in VASP, 4 runs (100 to 103 atoms): 228 to 350 s each on 16 vCPUs (AMD EPYC).", "r²SCAN optical spectrum in VASP, 4 runs (100 to 103 atoms): 592 to 1,008 s each on 16 vCPUs (AMD EPYC)."]}